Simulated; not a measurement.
{"material": "amorphous Si₄₈Al₃₂B₂₀ oxide", "nominal_atomic_percent": {"Al": 11.68, "B": 7.3, "O": 63.5, "Si": 17.52}, "how_its_cells_were_made": "The learned potential PET-MAD-S 1.6 cooled 6 melts of about 100 atoms (starting temperature 4100 to 4400 K) at 110 to 120 K/ps, with its pressure corrected to DFT's, to 45% of their starting temperature, and then to 300 K in a few ps. VASP, in r²SCAN+rVV10 without spin, then relaxed each glass's atoms and volume at 0 K. Springs kept the hot anions from pairing. So fast a quench leaves more disorder than a real glass has, and the composition may really crystallise or unmix.", "caution": "Some of these results are doubtful; see the notes after them.", "cell": "Number 5 of 6. One cell's values scatter about the glass's.", "atoms_in_the_cell": {"Al": 13, "B": 7, "O": 66, "Si": 18}, "structure": {"method": "A learned potential's quench, last relaxed in r²SCAN+rVV10 by our DFT code.", "cubic_cell_side_angstrom": 11.141, "positions_angstrom": {"Al": [[9.96, 5.98, 7.31], [5.67, 6.39, 2.96], [0.59, 5.31, 9.21], [7.63, 11.13, 5.18], [2.57, 0.92, 4.45], [4.35, 6.06, 6.37], [3.29, 9.96, 2.58], [7.35, 4.98, 5.46], [10.15, 8.19, 9.0], [2.83, 9.17, 6.08], [3.13, 7.35, 8.99], [7.79, 7.58, 4.08], [8.83, 0.49, 2.85]], "B": [[8.22, 3.03, 1.34], [4.81, 2.51, 3.64], [6.8, 2.07, 9.14], [5.84, 6.86, 8.97], [1.58, 9.7, 8.7], [0.58, 7.77, 6.0], [7.27, 8.64, 9.22]], "O": [[3.7, 7.38, 10.65], [0.11, 6.63, 6.21], [8.45, 1.79, 1.86], [9.79, 8.67, 0.93], [1.95, 6.18, 8.74], [8.94, 4.15, 1.72], [6.29, 7.9, 9.77], [1.17, 2.26, 7.91], [3.06, 2.1, 9.56], [10.03, 1.6, 8.56], [0.82, 1.57, 10.59], [5.02, 10.21, 2.24], [3.35, 10.96, 5.9], [7.7, 3.32, 5.12], [10.12, 10.53, 2.63], [5.66, 5.13, 1.81], [7.12, 3.19, 8.37], [7.07, 3.24, 0.59], [5.4, 2.52, 2.45], [4.35, 2.22, 6.6], [1.84, 6.56, 1.21], [2.18, 2.44, 5.14], [3.22, 4.72, 6.38], [5.91, 4.99, 6.59], [1.04, 8.95, 5.86], [4.07, 7.22, 2.37], [9.51, 11.02, 10.74], [10.78, 4.35, 7.91], [8.71, 10.29, 6.19], [4.48, 3.42, 0.18], [0.63, 4.21, 10.51], [3.29, 7.47, 5.97], [4.68, 4.11, 8.79], [7.42, 9.9, 0.97], [10.36, 6.47, 9.05], [9.65, 2.58, 10.86], [0.42, 9.13, 9.1], [7.14, 9.17, 8.01], [4.71, 6.91, 8.14], [5.54, 1.78, 9.51], [7.32, 8.15, 5.64], [4.42, 3.58, 4.35], [9.4, 8.05, 7.41], [1.83, 11.03, 8.8], [9.26, 8.19, 3.55], [6.58, 8.1, 2.83], [2.62, 8.93, 8.1], [6.66, 5.77, 8.95], [10.98, 5.57, 2.64], [3.3, 8.97, 4.15], [0.21, 3.08, 1.67], [10.1, 2.49, 6.24], [0.49, 8.19, 2.73], [2.02, 6.51, 3.87], [4.74, 6.39, 4.52], [7.19, 5.94, 3.98], [2.23, 0.09, 3.06], [8.59, 5.54, 6.46], [10.14, 3.44, 3.94], [2.7, 9.09, 1.22], [4.48, 1.23, 4.22], [6.14, 0.24, 6.03], [7.72, 1.18, 9.55], [8.55, 8.79, 9.89], [8.8, 1.16, 4.49], [7.39, 10.58, 3.44]], "Si": [[1.68, 1.42, 9.21], [6.12, 4.45, 8.15], [10.78, 2.72, 7.65], [10.37, 4.08, 2.49], [5.66, 3.65, 1.27], [8.18, 8.9, 6.75], [3.12, 7.57, 0.99], [3.41, 7.32, 4.14], [9.16, 2.7, 4.97], [6.49, 9.68, 2.34], [10.22, 8.93, 2.52], [4.4, 2.88, 9.81], [3.43, 3.32, 5.7], [8.81, 9.68, 0.16], [0.1, 2.9, 0.07], [4.7, 0.83, 5.86], [9.27, 1.29, 9.95], [1.02, 6.66, 2.6]]}}, "density": {"method": "The volume that VASP's r²SCAN+rVV10 gave after the learned potential's quench.", "known_error": "It was 4% from the measured density (root mean square) in 45 oxide glasses and dense films.", "g_per_cm3": 2.39}, "thermal_conductivity": {"method": "Calculated by the harmonic theory of Allen and Feldman, in r²SCAN+rVV10 without spin, by our plane-wave PAW DFT code. That relaxed the cell's atoms again at its volume, to 0.003 eV/Å, and found its force constants by perturbation theory, at 500 eV and Γ. They were interpolated to 4×4×4 wavevectors, with the long-ranged forces of the Born charges. A mode's diffusivity sums its couplings to the others by the heat flux, and we gave that sum's delta function a Gaussian's standard deviation of 1.5 meV, which is four spacings of the lower half of the modes. The modes have Bose–Einstein statistics, and the structure is frozen at every temperature. Anharmonicity, the long free paths of sound waves, any electrons' heat and a film's interfaces are left out.", "known_error": "It usually reads low, and it failed its check on films. For about 55 bulk oxide glasses at room temperature, it gave a median 0.8 of the measured value, and 0.65 to 1.1 for eight in ten. About a quarter of those were measured as diffusivities, which we multiplied by our own heat capacities. For 19 oxide and nitride films the median was 0.8 too, but that range was 0.5 to 1.6, and it predicted the changes between one laboratory's films no better than assuming none. In–Zn and In–Ga–Zn oxides read 0.45 to 0.75, and no oxide of Hf or Zr could be checked. Other temperatures are nearly unchecked, and the cold values can be much lower still, as Si₃N₄'s was at 100 K.", "at_300_k_w_per_m_k": 0.868, "along_x_y_and_z_at_300_k_w_per_m_k": [0.859, 0.946, 0.798], "by_temperature_w_per_m_k": {"100 K": 0.425, "150 K": 0.594, "200 K": 0.714, "250 K": 0.802, "300 K": 0.868, "400 K": 0.958, "500 K": 1.01, "600 K": 1.05}}, "dielectric_response": {"method": "Perturbation theory in r²SCAN+rVV10 by our DFT code, on a shifted 2×2×2 mesh, with the ions' part from the harmonic modes at Γ. One soft mode can dominate that part in a cell.", "known_error": "These weren't themselves checked against measurements. In 356 oxide cells both constants were a median 2% above those of a method in VASP, whose static constant erred by about 25% against measured oxides. That one was 1.6 to 1.8 times too high for five of nine films with much La or Zr, and only 0.4 to 0.6 of the four highest measured constants, those of Nb₂O₅, SrTa₂O₆, LaLuO₃ and a bismuth borate.", "electronic_dielectric_constant": 2.31, "static_dielectric_constant": 4.96, "mean_born_charges_e": {"Al": 2.67, "B": 2.16, "O": -1.62, "Si": 3.18}}, "notes_on_the_results": {"caution": ["In this cell, as last relaxed in r²SCAN+rVV10 by our DFT code, boron has only two neighbours within 2 Å at 1 of 7 sites. The learned potential's fast quench often leaves such atoms, which a real glass needn't have. In r²SCAN+rVV10, cells with them typically have a harmonic mode at 1,800 to 2,100 cm⁻¹, which cells without them lack."]}, "run_times": ["r²SCAN+rVV10 relaxation, perturbation theory with a field and Allen–Feldman sums in our DFT code (104 atoms): 395 s on 16 vCPUs (AMD EPYC)."]}